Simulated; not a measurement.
{"formula": "Y5Ge3C", "space_group": "P6_3/mcm", "property": "phonon-limited electrical resistivity", "method": {"name": "An attempt at harmonic phonons and their coupling to the electrons by linear response in r²SCAN, without spin–orbit coupling", "program": "dft", "known_error": "In our tests, several metals that have been made had an imaginary phonon in PBEsol, and of the 48 that didn't, three had one in r²SCAN."}, "structure": {"cell": {"a": 8.479, "c": 6.523}, "sites": [["Y", "4d", "1/3", "2/3", 0], ["Y", "6g", 0.2205, 0, 0.25], ["Ge", "6g", 0.5892, 0, 0.25], ["C", "2b", 0, 0, 0]], "relaxed_in": "r²SCAN", "starting_structure": "a calculated one from the Materials Project"}, "values": {"resistivity_300K_microohm_cm": null}, "ground_state": {"method": "r²SCAN", "program": "dft", "energy_above_hull_meV_per_atom": 34, "magnetic_order": "none"}, "notes_on_the_results": {"notes": ["No value is given. In r²SCAN it has an imaginary harmonic phonon, of 3.0i meV at q = (0.5, 0, 0) in the reciprocal axes of the cell that is given. The crystal may distort, or be held by its atoms' own motion, or the functional may be wrong. A mode this small can also come from too few k-points. In that phonon, Y has 54% of the atoms' mean square displacement and Ge 45%. That displacement is 61% along c and 39% in the plane of a and b. Of the mean square motion between Y and its nearest neighbours (Ge, Y and C), 1% is along the bonds and the rest across them. The run stops at the first phonon past about 2.5i meV, so any that it hadn't reached may be more strongly imaginary."]}, "run_times": {"this_property": ["r²SCAN single point (18 atoms, 36 k-points): 9 s on 4 vCPUs (Intel Xeon Platinum 8488C).", "r²SCAN single point (18 atoms, 288 k-points): 6 s on 16 vCPUs (AMD EPYC 9R45).", "r²SCAN relaxation (18 atoms, 150 k-points, 2 steps): 8 s on 16 vCPUs (AMD EPYC).", "r²SCAN DFPT electron–phonon coupling with its ground state, Boltzmann resistivity and Eliashberg equations, stopped early after an imaginary phonon (18 atoms, 6×6×6 k-mesh, 2×2×2 q-mesh): 28 min on 60 vCPUs (AMD EPYC).", "Together these used 28 vCPU-hours."]}}